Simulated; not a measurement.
{"formula": "InCrSeF2", "space_group": "P4/mmm", "property": "magnetocrystalline anisotropy and orbital moments", "method": {"name": "r²SCAN with spin–orbit coupling, by second variation with a local stand-in for r²SCAN's exchange–correlation kernel in the spins' response", "program": "dft", "known_error": "On 20 ferromagnetic metals in our tests, given their measured structures and orders, it had the measured easy direction for 15 and the anisotropy constant within a factor of two for 10, but another order can reverse its sign."}, "notes": ["The finest k-mesh has 4,536 points, with 60 empty bands and a smearing of 0.1 eV.", "The remaining notes are on the crystal's structure and ground state.", "Without a U, r²SCAN can turn an insulating oxide or halide with moments into a metal.", "r²SCAN can give a metal moments that are too large, or that the real one lacks, and can choose the wrong order."], "values": {"anisotropy_constant_MJ_per_m3": null}, "structure": {"cell": {"a": 4.016, "c": 5.492}, "sites": [["In", "1a", 0, 0, 0], ["Cr", "1d", 0.5, 0.5, 0.5], ["Se", "1c", 0.5, 0.5, 0], ["F", "2e", 0, 0.5, 0.5]], "relaxed_in": "r²SCAN", "starting_structure": "a calculated one from the Alexandria database"}, "ground_state": {"method": "r²SCAN", "program": "dft", "energy_above_hull_meV_per_atom": 157, "magnetic_order": "ferromagnetic"}, "notes_on_the_results": {"notes": ["None of the figures below is given as a value, since it is an oxide or a halide that comes out as a metal, which is often false and then spoils the anisotropy.", "Spin–orbit coupling is added to the collinear state by second variation. In r²SCAN the spin moments within atomic spheres are Cr 2.98, Se −0.03 μB. The net spin moment gives μ₀M = 0.49 T.", "The easy axis comes out as c. Spins at right angles to it, along a, cost 0.377 meV per magnetic atom more, so K = 0.68 MJ/m³, to within about 0.02 from the k-points and their smearing.", "Orbital moments within atomic spheres, in second variation, with the spins along c and then along a, and positive where parallel to the atom's spin: Cr −0.035 and −0.014; Se 0.001 and 0.004 μB."]}, "run_times": {"this_property": ["r²SCAN single point with force-theorem magnetic anisotropy (5 atoms, 567 k-points, spin-polarised): 64 s on 4 vCPUs (Intel Xeon).", "r²SCAN single point with force-theorem magnetic anisotropy (5 atoms, 567 k-points, 4,536-point k-mesh for the non-self-consistent bands, spin-polarised): 55 s on 16 vCPUs (Intel Xeon).", "pymatgen, Ewald sums of magnetic dipoles: 1 s on 4 vCPUs (AMD EPYC).", "Together these used 19 vCPU-minutes."]}}